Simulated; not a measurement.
{"material": "Mg₀.₃₇₅Cd₀.₀₆₂₅Zn₀.₅₆₂₅O/Mg₀.₁₈₇₅Zn₀.₈₁₂₅O on In₀.₃₁₂₅Al₀.₆₈₇₅N(0001)", "family": "junctions of wurtzite nitrides and oxides", "design": {"substrate": "In0.3125Al0.6875N", "face": "0001", "first": "Mg0.375Cd0.0625Zn0.5625O", "second": "Mg0.1875Zn0.8125O"}, "junction": "Mg₀.₃₇₅Cd₀.₀₆₂₅Zn₀.₅₆₂₅O/Mg₀.₁₈₇₅Zn₀.₈₁₂₅O on In₀.₃₁₂₅Al₀.₆₈₇₅N(0001)", "substrate": "In0.3125Al0.6875N", "face": "0001", "method": "VASP. Each layer is strained to the substrate's lattice and relaxed in r²SCAN+rVV10. Its band edges are HSE06's, plus the shift that spin–orbit coupling gives the valence edge in r²SCAN. A superlattice of the two, relaxed in r²SCAN, lines them up. An alloy's conduction edge is the centre of its lowest unfolded valley.", "check_against_measurements": {"summary": "Against ten measured wurtzite junctions, all with GaN or ZnO as one side, changes in the barrier for holes were worse than predicting none. That comes from ScAlN on GaN, which missed a second-hand value (Jin et al., 2020, as quoted by Lonergan et al., 2026) by 0.79 eV. Our DFT code gives the same barrier within 0.01, and the cause is unchecked. Scandium was left out of these rules after that was seen. The other nine missed by 0.07 on average, where their measured barriers average only 0.11 and none is over 0.25, so they miss the bar too. Of four barriers for electrons, two came out at about half the measured value, and one at over twice it. Larger barriers are unchecked, and the gaps weren't scored.", "properties": {"barrier for electrons": {"bar": "missed, with only four measured junctions against the six needed, which were 0.18 eV off on barriers that average 0.33", "least_change_taken_as_resolved": "0.35 eV"}, "barrier for holes": {"bar": "missed, with an error in a change of 0.25 eV, or 0.09 without one junction with scandium, where predicting no change has 0.17 and the bar is half of that", "least_change_taken_as_resolved": "0.35 eV"}}, "failed": {"barrier for holes, counting one junction with scandium, which was then left out of the family": "an error in a change of 0.25 eV, against a bar of 0.09 and 0.17 for predicting no change"}}, "limits": "The atoms are at rest and the interfaces abrupt. Each layer is taken as coherent and uniform, whether or not it could be grown so. This method's gaps are mostly too small, by up to about 0.3 eV in cubic III–V compounds, 0.5 in cubic II–VI ones and 0.9 in ZnO, so it can close a narrow gap that is really open. On this polar face the layers' polarisation gives them fields. The barriers are the steps at the interfaces, without those. An alloy's small cell can split its top valence bands without any strain, which lifts its valence edge. The small cell also mixes the valleys, so the conduction edge can lie 0.3 eV above the cell's lowest level, and is then uncertain by about 0.1. The line-up is the mean over two cuts of the alloy's cell, of which the first is shown.", "definition": "A barrier is the step in energy that a carrier meets in passing from the first layer into the second, as the mean of the superlattice's two interfaces. For electrons it is the second layer's conduction edge less the first's, and for holes the first layer's valence edge less the second's.", "barriers_eV": {"HSE06": {"electrons": -0.074, "holes": -0.154}, "HSE06 with spin–orbit coupling": {"electrons": -0.074, "holes": -0.17}}, "alignment_as_calculated": "of type I, with both carriers in the second layer, though its smaller barrier is near enough to zero for the method's error to change the type", "fields_along_0001_in_the_superlattices_layers_MV_per_cm": [-1.0, 0.7], "first_layer": {"material": "Mg0.375Cd0.0625Zn0.5625O", "cell": "one special quasirandom structure of 32 atoms", "unstrained_a_by_Vegards_law_A": 3.253, "mean_strain_in_plane_percent": -0.4, "strain_along_growth_axis_percent": -0.18, "mean_tensile_stress_in_plane_GPa": -1.7, "mean_bond_lengths_A": {"Cd–O": 2.154, "Mg–O": 1.959, "Zn–O": 1.974}, "band_gap_eV": {"HSE06": 3.11, "HSE06 with spin–orbit coupling": 3.104}, "HSE06_valleys_above_conduction_edge_eV": {"Γ": [0.0], "U": [4.46, 4.4, 4.46], "M": [5.04, 4.98, 5.04], "K": [5.85]}, "r2SCAN_splitting_of_top_two_valence_bands_by_strain_and_the_cells_low_symmetry_eV": 0.074, "structure_before_relaxing": {"cell_A": [[6.48, 0.0, 0.0], [-3.24, 5.612, 0.0], [0.0, 0.0, 10.519]], "symbols": ["Zn", "O", "Mg", "O", "Mg", "O", "Zn", "O", "Mg", "O", "Zn", "O", "Zn", "O", "Zn", "O", "Zn", "O", "Mg", "O", "Mg", "O", "Zn", "O", "Mg", "O", "Zn", "O", "Cd", "O", "Zn", "O"], "positions_A": [[0.0, 1.871, 1.315], [0.0, 1.871, 3.287], [1.62, 0.935, 3.945], [1.62, 0.935, 0.657], [0.0, 1.871, 6.575], [0.0, 1.871, 8.547], [1.62, 0.935, 9.204], [1.62, 0.935, 5.917], [-1.62, 4.677, 1.315], [-1.62, 4.677, 3.287], [0.0, 3.741, 3.945], [0.0, 3.741, 0.657], [-1.62, 4.677, 6.575], [-1.62, 4.677, 8.547], [0.0, 3.741, 9.204], [0.0, 3.741, 5.917], [3.24, 1.871, 1.315], [3.24, 1.871, 3.287], [4.86, 0.935, 3.945], [4.86, 0.935, 0.657], [3.24, 1.871, 6.575], [3.24, 1.871, 8.547], [4.86, 0.935, 9.204], [4.86, 0.935, 5.917], [1.62, 4.677, 1.315], [1.62, 4.677, 3.287], [3.24, 3.741, 3.945], [3.24, 3.741, 0.657], [1.62, 4.677, 6.575], [1.62, 4.677, 8.547], [3.24, 3.741, 9.204], [3.24, 3.741, 5.917]]}, "structure_after_relaxing": {"cell_A": [[6.48, 0.0, 0.0], [-3.24, 5.612, 0.0], [0.0, 0.0, 10.475]], "symbols": ["Zn", "O", "Mg", "O", "Mg", "O", "Zn", "O", "Mg", "O", "Zn", "O", "Zn", "O", "Zn", "O", "Zn", "O", "Mg", "O", "Mg", "O", "Zn", "O", "Mg", "O", "Zn", "O", "Cd", "O", "Zn", "O"], "positions_A": [[0.018, 1.868, 1.318], [0.016, 1.852, 3.288], [1.62, 0.936, 3.926], [1.62, 0.919, 0.648], [-0.01, 1.87, 6.507], [-0.009, 1.868, 8.491], [1.62, 0.952, 9.145], [1.62, 0.962, 5.902], [-1.62, 4.672, 1.293], [-1.62, 4.709, 3.249], [-0.01, 3.741, 3.86], [-0.019, 3.73, 0.702], [-1.62, 4.701, 6.511], [-1.62, 4.679, 8.515], [-0.042, 3.707, 9.208], [-0.105, 3.68, 5.829], [3.222, 1.868, 1.318], [3.224, 1.852, 3.288], [4.86, 0.94, 3.86], [4.86, 0.935, 0.728], [3.25, 1.871, 6.507], [3.25, 1.868, 8.491], [4.86, 0.987, 9.235], [4.86, 1.062, 5.81], [1.62, 4.648, 1.25], [1.62, 4.682, 3.24], [3.25, 3.741, 3.86], [3.259, 3.73, 0.702], [1.62, 4.692, 6.615], [1.62, 4.677, 8.796], [3.281, 3.708, 9.208], [3.345, 3.681, 5.829]]}}, "second_layer": {"material": "Mg0.1875Zn0.8125O", "cell": "one special quasirandom structure of 32 atoms", "unstrained_a_by_Vegards_law_A": 3.229, "mean_strain_in_plane_percent": 0.34, "strain_along_growth_axis_percent": -0.64, "mean_tensile_stress_in_plane_GPa": 0.2, "mean_bond_lengths_A": {"Mg–O": 1.96, "Zn–O": 1.973}, "band_gap_eV": {"HSE06": 2.881, "HSE06 with spin–orbit coupling": 2.86}, "HSE06_valleys_above_conduction_edge_eV": {"Γ": [0.0], "U": [4.62, 4.6, 4.62], "M": [5.19, 5.15, 5.19], "K": [6.45]}, "r2SCAN_splitting_of_top_two_valence_bands_by_strain_and_the_cells_low_symmetry_eV": 0.036, "structure_before_relaxing": {"cell_A": [[6.48, 0.0, 0.0], [-3.24, 5.612, 0.0], [0.0, 0.0, 10.401]], "symbols": ["Mg", "O", "Zn", "O", "Zn", "O", "Zn", "O", "Zn", "O", "Zn", "O", "Zn", "O", "Zn", "O", "Mg", "O", "Zn", "O", "Zn", "O", "Zn", "O", "Zn", "O", "Mg", "O", "Zn", "O", "Zn", "O"], "positions_A": [[0.0, 1.871, 1.3], [0.0, 1.871, 3.25], [1.62, 0.935, 3.9], [1.62, 0.935, 0.65], [0.0, 1.871, 6.5], [0.0, 1.871, 8.451], [1.62, 0.935, 9.101], [1.62, 0.935, 5.85], [-1.62, 4.677, 1.3], [-1.62, 4.677, 3.25], [0.0, 3.741, 3.9], [0.0, 3.741, 0.65], [-1.62, 4.677, 6.5], [-1.62, 4.677, 8.451], [0.0, 3.741, 9.101], [0.0, 3.741, 5.85], [3.24, 1.871, 1.3], [3.24, 1.871, 3.25], [4.86, 0.935, 3.9], [4.86, 0.935, 0.65], [3.24, 1.871, 6.5], [3.24, 1.871, 8.451], [4.86, 0.935, 9.101], [4.86, 0.935, 5.85], [1.62, 4.677, 1.3], [1.62, 4.677, 3.25], [3.24, 3.741, 3.9], [3.24, 3.741, 0.65], [1.62, 4.677, 6.5], [1.62, 4.677, 8.451], [3.24, 3.741, 9.101], [3.24, 3.741, 5.85]]}, "structure_after_relaxing": {"cell_A": [[6.48, 0.0, 0.0], [-3.24, 5.612, 0.0], [0.0, 0.0, 10.355]], "symbols": ["Mg", "O", "Zn", "O", "Zn", "O", "Zn", "O", "Zn", "O", "Zn", "O", "Zn", "O", "Zn", "O", "Mg", "O", "Zn", "O", "Zn", "O", "Zn", "O", "Zn", "O", "Mg", "O", "Zn", "O", "Zn", "O"], "positions_A": [[0.0, 1.869, 1.267], [-0.0, 1.873, 3.237], [1.631, 0.944, 3.864], [1.618, 0.949, 0.669], [0.0, 1.865, 6.456], [0.0, 1.865, 8.438], [1.618, 0.92, 9.048], [1.623, 0.933, 5.846], [-1.613, 4.695, 1.273], [-1.626, 4.679, 3.258], [-0.0, 3.748, 3.861], [0.0, 3.737, 0.669], [-1.626, 4.668, 6.452], [-1.623, 4.667, 8.43], [-0.0, 3.741, 9.046], [-0.0, 3.736, 5.844], [3.24, 1.861, 1.261], [3.24, 1.886, 3.229], [4.849, 0.944, 3.864], [4.862, 0.949, 0.669], [3.24, 1.876, 6.468], [3.24, 1.867, 8.448], [4.862, 0.92, 9.048], [4.857, 0.933, 5.846], [1.613, 4.695, 1.273], [1.626, 4.679, 3.258], [3.24, 3.742, 3.855], [3.24, 3.737, 0.687], [1.626, 4.668, 6.452], [1.623, 4.667, 8.43], [3.24, 3.743, 9.063], [3.24, 3.735, 5.822]]}}, "superlattice_before_relaxing": {"cell_A": [[6.48, 0.0, 0.0], [-3.24, 5.612, 0.0], [0.0, 0.0, 31.246]], "symbols": ["Zn", "O", "Mg", "O", "Mg", "O", "Zn", "O", "Mg", "O", "Zn", "O", "Zn", "O", "Zn", "O", "Zn", "O", "Mg", "O", "Mg", "O", "Zn", "O", "Mg", "O", "Zn", "O", "Cd", "O", "Zn", "O", "Zn", "O", "Mg", "O", "Mg", "O", "Zn", "O", "Zn", "O", "Mg", "O", "Mg", "O", "Zn", "O", "Mg", "O", "Zn", "O", "Zn", "O", "Zn", "O", "Zn", "O", "Zn", "O", "Zn", "O", "Zn", "O", "Mg", "O", "Zn", "O", "Zn", "O", "Zn", "O", "Zn", "O", "Mg", "O", "Zn", "O", "Zn", "O", "Mg", "O", "Zn", "O", "Zn", "O", "Zn", "O", "Mg", "O", "Zn", "O", "Zn", "O", "Mg", "O"], "positions_A": [[0.018, 1.868, 1.318], [0.016, 1.852, 3.288], [1.62, 0.936, 3.926], [1.62, 0.919, 0.648], [-0.01, 1.87, 6.507], [-0.009, 1.868, 8.491], [1.62, 0.952, 9.145], [1.62, 0.962, 5.902], [-1.62, 4.672, 1.293], [-1.62, 4.709, 3.249], [-0.01, 3.741, 3.86], [-0.019, 3.73, 0.702], [-1.62, 4.701, 6.511], [-1.62, 4.679, 8.515], [-0.042, 3.707, 9.208], [-0.105, 3.68, 5.829], [3.222, 1.868, 1.318], [3.224, 1.852, 3.288], [4.86, 0.94, 3.86], [4.86, 0.935, 0.728], [3.25, 1.871, 6.507], [3.25, 1.868, 8.491], [4.86, 0.987, 9.235], [4.86, 1.062, 5.81], [1.62, 4.648, 1.25], [1.62, 4.682, 3.24], [3.25, 3.741, 3.86], [3.259, 3.73, 0.702], [1.62, 4.692, 6.615], [1.62, 4.677, 8.796], [3.281, 3.708, 9.208], [3.345, 3.681, 5.829], [0.018, 1.868, 11.793], [0.016, 1.852, 13.763], [1.62, 0.936, 14.401], [1.62, 0.919, 11.124], [-1.62, 4.672, 11.769], [-1.62, 4.709, 13.725], [-0.01, 3.741, 14.336], [-0.019, 3.73, 11.177], [3.222, 1.868, 11.793], [3.224, 1.852, 13.763], [4.86, 0.94, 14.335], [4.86, 0.935, 11.203], [1.62, 4.648, 11.726], [1.62, 4.682, 13.716], [3.25, 3.741, 14.336], [3.259, 3.73, 11.177], [0.0, 1.869, 16.98], [-0.0, 1.873, 18.95], [1.631, 0.944, 19.577], [1.618, 0.949, 16.382], [-0.0, 1.865, 22.169], [0.0, 1.865, 24.151], [1.618, 0.92, 24.761], [1.623, 0.933, 21.559], [-1.613, 4.695, 16.986], [-1.626, 4.679, 18.971], [-0.0, 3.748, 19.574], [0.0, 3.737, 16.382], [-1.626, 4.668, 22.165], [-1.623, 4.667, 24.143], [-0.0, 3.741, 24.759], [0.0, 3.736, 21.557], [3.24, 1.861, 16.974], [3.24, 1.886, 18.942], [4.849, 0.944, 19.577], [4.862, 0.949, 16.382], [3.24, 1.876, 22.181], [3.24, 1.867, 24.16], [4.862, 0.92, 24.761], [4.857, 0.933, 21.559], [1.613, 4.695, 16.986], [1.626, 4.679, 18.971], [3.24, 3.742, 19.568], [3.24, 3.737, 16.4], [1.626, 4.668, 22.165], [1.623, 4.667, 24.143], [3.24, 3.743, 24.776], [3.24, 3.735, 21.535], [0.0, 1.869, 27.335], [-0.0, 1.873, 29.306], [1.631, 0.944, 29.933], [1.618, 0.949, 26.738], [-1.613, 4.695, 27.342], [-1.626, 4.679, 29.327], [-0.0, 3.748, 29.929], [0.0, 3.737, 26.737], [3.24, 1.861, 27.329], [3.24, 1.886, 29.297], [4.849, 0.944, 29.933], [4.862, 0.949, 26.738], [1.613, 4.695, 27.342], [1.626, 4.679, 29.327], [3.24, 3.742, 29.924], [3.24, 3.737, 26.756]]}, "superlattice_after_relaxing": {"cell_A": [[6.48, 0.0, 0.0], [-3.24, 5.612, 0.0], [0.0, 0.0, 31.246]], "symbols": ["Zn", "O", "Mg", "O", "Mg", "O", "Zn", "O", "Mg", "O", "Zn", "O", "Zn", "O", "Zn", "O", "Zn", "O", "Mg", "O", "Mg", "O", "Zn", "O", "Mg", "O", "Zn", "O", "Cd", "O", "Zn", "O", "Zn", "O", "Mg", "O", "Mg", "O", "Zn", "O", "Zn", "O", "Mg", "O", "Mg", "O", "Zn", "O", "Mg", "O", "Zn", "O", "Zn", "O", "Zn", "O", "Zn", "O", "Zn", "O", "Zn", "O", "Zn", "O", "Mg", "O", "Zn", "O", "Zn", "O", "Zn", "O", "Zn", "O", "Mg", "O", "Zn", "O", "Zn", "O", "Mg", "O", "Zn", "O", "Zn", "O", "Zn", "O", "Mg", "O", "Zn", "O", "Zn", "O", "Mg", "O"], "positions_A": [[0.011, 1.871, 1.288], [0.011, 1.856, 3.273], [1.621, 0.942, 3.894], [1.629, 0.915, 0.679], [-0.01, 1.869, 6.512], [-0.006, 1.876, 8.497], [1.618, 0.959, 9.169], [1.619, 0.969, 5.884], [-1.618, 4.658, 1.273], [-1.62, 4.707, 3.235], [-0.016, 3.74, 3.864], [0.006, 3.742, 0.686], [-1.62, 4.712, 6.51], [-1.622, 4.692, 8.522], [-0.043, 3.718, 9.213], [-0.11, 3.677, 5.836], [3.239, 1.888, 1.293], [3.232, 1.861, 3.275], [4.86, 0.958, 3.865], [4.86, 0.912, 0.703], [3.248, 1.869, 6.514], [3.241, 1.876, 8.499], [4.858, 0.997, 9.229], [4.859, 1.069, 5.817], [1.626, 4.649, 1.296], [1.622, 4.693, 3.27], [3.258, 3.743, 3.871], [3.242, 3.75, 0.656], [1.618, 4.693, 6.605], [1.617, 4.686, 8.793], [3.278, 3.719, 9.212], [3.348, 3.677, 5.842], [0.008, 1.883, 11.808], [0.003, 1.869, 13.787], [1.616, 0.944, 14.382], [1.618, 0.923, 11.157], [-1.623, 4.669, 11.788], [-1.625, 4.705, 13.747], [0.005, 3.763, 14.365], [-0.021, 3.743, 11.187], [3.227, 1.883, 11.808], [3.231, 1.869, 13.789], [4.858, 0.942, 14.359], [4.857, 0.947, 11.204], [1.618, 4.664, 11.727], [1.618, 4.702, 13.708], [3.227, 3.762, 14.372], [3.255, 3.742, 11.185], [-0.005, 1.876, 16.962], [-0.004, 1.885, 18.928], [1.627, 0.955, 19.563], [1.615, 0.966, 16.343], [0.0, 1.864, 22.167], [0.002, 1.85, 24.151], [1.62, 0.906, 24.769], [1.622, 0.931, 21.548], [-1.619, 4.709, 16.961], [-1.632, 4.689, 18.949], [-0.002, 3.762, 19.558], [-0.001, 3.746, 16.352], [-1.624, 4.667, 22.165], [-1.62, 4.653, 24.144], [0.002, 3.724, 24.77], [-0.0, 3.734, 21.544], [3.239, 1.867, 16.959], [3.239, 1.9, 18.925], [4.848, 0.954, 19.568], [4.859, 0.964, 16.326], [3.239, 1.875, 22.175], [3.241, 1.853, 24.157], [4.862, 0.906, 24.766], [4.856, 0.931, 21.551], [1.614, 4.712, 16.963], [1.629, 4.69, 18.95], [3.239, 3.753, 19.56], [3.236, 3.743, 16.361], [1.624, 4.666, 22.165], [1.623, 4.652, 24.144], [3.242, 3.726, 24.78], [3.24, 3.736, 21.524], [0.002, 1.839, 27.345], [0.001, 1.845, 29.31], [1.638, 0.929, 29.943], [1.622, 0.925, 26.748], [-1.61, 4.668, 27.36], [-1.623, 4.654, 29.347], [0.006, 3.714, 29.947], [0.004, 3.707, 26.749], [3.245, 1.834, 27.339], [3.248, 1.87, 29.304], [4.851, 0.927, 29.965], [4.864, 0.925, 26.744], [1.617, 4.67, 27.36], [1.632, 4.658, 29.346], [3.242, 3.719, 29.94], [3.243, 3.709, 26.762]]}, "run_times": ["r²SCAN+rVV10 relaxation of a strained layer in VASP, 2 runs (32 atoms): 1,965 to 2,563 s each on 16 vCPUs (AMD EPYC, Intel Xeon).", "r²SCAN and HSE06 levels of a strained layer in VASP, 2 runs (32 atoms): 2,553 to 3,587 s each on 16 vCPUs (AMD EPYC).", "r²SCAN levels of a strained layer, without and with spin–orbit coupling, in VASP, 2 runs (32 atoms): 821 to 1,275 s each on 16 vCPUs (AMD EPYC, Intel Xeon).", "r²SCAN relaxation of the superlattice in VASP, 2 runs (96 atoms): 1,375 to 1,715 s each on 60 vCPUs (Intel Xeon)."]}